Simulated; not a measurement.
{"property": "adsorption energy", "adsorbate": "N2", "adsorbate_name": "nitrogen", "adsorbate_formula": "N2", "surface": "bare rutile TiO₂(110)", "series": ["Adsorption of light diatomic gases on bare rutile TiO₂(110), changing the molecule", "Adsorption of N2 on rutile TiO₂(110), changing how the surface is ended"], "definition": "The energy of the slab with one adsorbate, less those of the relaxed clean slab and the free adsorbate, so that a negative one means binding. It has no zero-point, thermal or spin–orbit term.", "method": "Plane-wave PAW DFT, with a dipole correction and Gaussian smearing of 0.01 eV, extrapolated to none. r²SCAN+rVV10 relaxed the slabs at a cutoff of 570 eV with a shifted 2×2 mesh. rev-vdW-DF2, RPBE-D3, HSE06-D3 and ωB97M-V are self-consistent single points on those structures, at 510 eV (570 for ωB97M-V). D3 is the dftd3 library's, with zero damping for RPBE and Becke–Johnson damping for HSE06. The free adsorbate is in a box, at Γ. The DFT code's cutoffs are the middle of a smooth edge, and its single points have its search for lower electronic states. The slab's runs have no spin, and that with the adsorbate was tested for a magnetic state.", "slab": "The slab was cut from the bulk crystal, with 3 trilayers, of which the lowest is held. Its back has split water, which stands in for the crystal below. Its cell has 78 O, 12 H and 36 Ti, and one adsorbate on one side, which is 0.87 per nm².", "search": "The learned potential PET-MAD with D3 proposed poses from 80 starts and 24 further moves. DFT took a few steps in 5 trials, and went on to relax 4. The search was for the whole molecule, and didn't look for its reactions, whose products may lie much lower. Starts were put in contact, so a barrier may lie between the gas and a structure here.", "known_errors": "Against 25 measured energies of small molecules on bare MgO, TiO₂ and ZnO, r²SCAN+rVV10 passed our check. It missed them by 0.12 eV on average (20% of their mean), always binding too strongly, and changes between like cases by 0.08 eV (23%). The other methods' errors in the energies were 9% in rev-vdW-DF2, 17% in RPBE-D3, 24% in HSE06-D3 and 19% in ωB97M-V. In 76 adsorptions of molecules on silicon and, less often, its oxide and nitride, mostly weak ones, the mean differences from our values corrected to CCSD(T) were 8% (0.05 eV) for r²SCAN+rVV10, 10% for rev-vdW-DF2, 12% for ωB97M-V, 15% for RPBE-D3 and 17% for HSE06-D3. In 70 random cases, two searches that were at least as thorough as this one differed by over 0.05 eV in five (by up to 1.2 eV, or about 50%), and in a sixth only one of them found a minimum with the molecule whole. So a lower structure is missed in a few per cent or more. In 25 cases, 1.3 to 2 times the area moved the energy by 0.02 eV on average (1%), and 0.19 at most. In 27 cases on nine crystalline faces, a slab half as thick again moved it by 0.01 eV on average (1%) and 0.08 at most, but on rutile TiO₂(110) the thickness moved it by up to 0.3 eV (12%).", "notes": ["Binding on this face swings with the number of layers. On the bare slab, split water is bound about 0.1 eV (8%) more strongly than the mean for six and seven layers, and NH₃ within 2% of it. The slab's highest filled level lies in its lower half, about 0.3 eV inside the upper half's gap."], "adsorption_energy_eV": {"r²SCAN+rVV10": -0.38, "rev-vdW-DF2": -0.31, "RPBE-D3": -0.24, "HSE06-D3": -0.38, "ωB97M-V": -0.37}, "agreement": "The 5 functionals agree on the sign. They span 0.14 eV, or 37% of r²SCAN+rVV10's value.", "in_r²SCAN+rVV10": {"geometry": {"about": "A bond here is a distance within 0.4 Å of the sum of two covalent radii, or 0.3 Å with H.", "binding": "1 of its N is bonded to 1 Ti of the surface.", "bonds_to_the_surface": {"adsorbate N to surface Ti (which had bonds to 5 O)": {"ang": [2.46], "bond_index_ICOBI": [0.17]}}, "height_of_its_lowest_N_over_the_outermost_O_ang": 1.07, "its_most_changed_bonds_free_and_adsorbed_ang": {"N–N": [[1.092, 1.091]]}, "largest_move_in_the_slab_but_for_H_ang": {"Ti": 0.05}, "shortest_distance_to_its_periodic_images_ang": 10.97}, "parts_of_the_energy_eV": {"straining_the_slab": 0.03, "straining_the_adsorbate": 0.0, "joining_the_two_in_those_shapes": -0.41}, "rVV10's_term_within_the_whole_eV": -0.13, "bader_charges_e": {"net_on_the_adsorbate's_atoms": 0.01, "at_its_closest_bonds_before_and_after": {"adsorbate N": [0.0, -0.1], "surface Ti (which had bonds to 5 O)": [2.33, 2.34]}}, "dipole_of_the_free_adsorbate_debye": 0.0, "shift_of_the_vacuum_level_on_adsorption_eV": -0.22, "vibrations": {"about": "Harmonic and unscaled. The slab is fixed but for atoms bonded to the adsorbate (unless 6.5 or more times as heavy as their partner), so some modes are partly the slab's. The zero-point change is with all of it fixed. The adsorbed list has only modes with over 12% of their kinetic energy on the adsorbate. Modes against the surface are rough, and those under 100 cm⁻¹ aren't listed.", "free_per_cm": [2430], "adsorbed_per_cm": [2439, 225, 202, 136], "change_of_zero_point_energy_on_adsorption_eV": 0.04}, "structure": {"about": "In Å, from the slab's nearest atom, with z along the outward normal.", "cell_ang": [[10.972, 0.0, 0.0], [3.312, 10.46, 0.0], [0.0, 0.0, 27.0]], "adsorbate": ["N 0.01 -0.01 2.46", "N 0.01 -0.01 3.55"], "nearest_atoms_of_the_slab": ["Ti 0.00 0.00 0.00", "O 1.93 -0.11 0.25", "O 0.48 1.87 0.25", "O -0.48 -1.87 0.25", "O -1.93 0.10 0.26", "O 1.90 -2.60 1.39", "O -1.90 2.60 1.39", "Ti 2.38 1.75 -0.06", "Ti -2.39 -1.75 -0.06", "Ti 3.11 -1.75 0.32"]}}, "orbital_levels_from_the_vacuum_eV": {"about": "A thin slab's edges differ from a thick crystal's, and may be those of either face. An empty level within 1.2 eV of the vacuum is left out.", "r²SCAN+rVV10": {"clean_slab_over_the_whole_zone": {"highest_filled": -7.53, "lowest_empty": -5.3}, "free_adsorbate": {"highest_filled": -10.7, "lowest_empty": -1.54}, "clean_slab_on_the_mesh": {"highest_filled": -7.59, "lowest_empty": -5.22}, "with_the_adsorbate_on_the_mesh": {"highest_filled": -7.38, "lowest_empty": -5.0, "shares_of_those_on_the_adsorbate": [0.0, 0.0]}}, "HSE06": {"clean_slab_over_the_whole_zone": {"highest_filled": -8.26, "lowest_empty": -4.88}, "free_adsorbate": {"highest_filled": -11.78}, "clean_slab_on_the_mesh": {"highest_filled": -8.33, "lowest_empty": -4.82}, "with_the_adsorbate_on_the_mesh": {"highest_filled": -8.1, "lowest_empty": -4.59, "shares_of_those_on_the_adsorbate": [0.0, 0.0]}}}, "runs_below": "They are those on the slab with its adsorbate, and any that ran out of memory. The references' had like inputs, and are left out with their warnings. The first steps were stopped after six on purpose, which the DFT code can call a failure.", "run_times": ["search for poses with the learned potential PET-MAD-S 1.6.0 and D3 (128 atoms): 1,075 s on 16 vCPUs (AMD EPYC).", "r²SCAN+rVV10 first steps from several poses in the DFT code, 2 runs (128 atoms): 297 to 1,348 s each on 8 vCPUs (AMD EPYC, Intel Xeon).", "r²SCAN+rVV10 relaxation, 4 runs (128 atoms): 82 to 638 s each on 8 vCPUs (AMD EPYC, Intel Xeon).", "r²SCAN+rVV10 forces at displaced structures, for vibrations, in the DFT code (128 atoms): 2,187 s on 8 vCPUs (Intel Xeon).", "r²SCAN+rVV10 single point (128 atoms): 513 s on 16 vCPUs (AMD EPYC).", "rev-vdW-DF2 and RPBE single points (128 atoms): 93 s on 8 vCPUs (AMD EPYC).", "run in the DFT code that needed more memory, 2 runs: 2,041 to 2,081 s each on 8 vCPUs (AMD EPYC, Intel Xeon).", "HSE06 single point (128 atoms): 1,506 s on 16 vCPUs (Intel Xeon).", "ωB97M-V single point (128 atoms): 4,039 s on 16 vCPUs (Intel Xeon)."]}